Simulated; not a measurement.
{"formula": "Sr6Bi2PN", "space_group": "P2_1/c", "property": "refractive index and optical absorption", "method": {"name": "r²SCAN+rVV10 by independent particles, moved to HSE06's gap, without excitons, local fields, phonons or spin–orbit coupling", "program": "dft", "known_error": "In our tests on 54 crystals with direct gaps over 1.2 eV, it missed the refractive index measured below the gap by 3% on average, while Abbe numbers were about a quarter too high, and absorption near the edge was often only half the measured."}, "notes": ["The onsets share the error of HSE06's gap. In our tests on 56 compounds of Tl, Pb or Bi, HSE06 without spin–orbit coupling missed the measured gap by 0.5 eV on average, and was usually too wide.", "The remaining notes are on the crystal's structure and ground state.", "Without spin–orbit coupling, the gap in r²SCAN+rVV10 of a compound of Pb, Bi or Po can be far wider than the real one, as it is in PbTe and Bi₂Te₃.", "With spin–orbit coupling a gap in r²SCAN+rVV10 is usually too narrow, so it needn't be nearer the real one than the gap without."], "caution": "Some of these results are doubtful; see the notes after them.", "structure": {"cell": {"a": 7.683, "b": 7.71, "c": 13.352, "beta": 125.06}, "sites": [["Sr", "4e", 0.2099, 0.0097, 0.2639], ["Sr", "4e", 0.2535, 0.6971, 0.0289], ["Sr", "4e", 0.3319, 0.2235, 0.0277], ["Bi", "4e", 0.2552, 0.0298, 0.7502], ["P", "2a", 0, 0, 0], ["N", "2d", 0.5, 0, 0.5]], "relaxed_in": "r²SCAN+rVV10", "starting_structure": "a calculated one from the Alexandria database"}, "values": {"refractive_index_at_long_wavelengths": 2.98, "electronic_permittivity": 8.9, "refractive_index_at_589_nm": 3.67, "refractive_index_at_589_nm_by_polarisation": {"along b": 3.63, "at 14° from a": 3.64, "at 21° from c": 3.72}, "birefringence_at_long_wavelengths": 0.03, "birefringence_at_589_nm": 0.093, "abbe_number": null, "onset_of_direct_absorption_at_1_per_μm_eV": 1.15, "onset_above_band_gap_eV": 0.1, "onset_of_direct_absorption_at_10_per_μm_eV": 2.09, "direct_absorption_at_589_nm_per_μm": 10, "efficiency_of_an_ideal_solar_cell_0.5_μm_thick_by_direct_absorption_percent": 29.5}, "ground_state": {"method": "r²SCAN+rVV10", "program": "dft", "energy_above_hull_meV_per_atom": 36, "magnetic_order": "none"}, "notes_on_the_results": {"notes": ["Every transition is moved up by 0.11 eV, which makes the least direct gap 1.06 eV, as in HSE06. That is also its band gap.", "The transition across r²SCAN+rVV10's least direct gap, at Γ, is allowed: its Kane energy 2|p|²/m is 2.08 eV, as a mean over polarisations. Another strong transition lies only 0.05 eV higher, and isn't counted.", "The polarisations' onsets lie close together: their spread, from where one reaches 1 per μm to where all do, is 0.07 eV.", "Up to 8 eV, the mean ε₂, smoothed, has a peak of 15 at 3.0 eV.", "Light of 589 nm lies above the direct gap, so the index there is the real part of a complex one, which we haven't tested and which can change fast with the wavelength. The mean index rises by 0.3939 from 656 to 486 nm, for an Abbe number of 6.8, which doesn't count, since the crystal absorbs at or near those wavelengths.", "Sunlight (AM1.5G) offers 45.4 mA/cm² above the band gap of 1.06 eV, of which a film 500 nm thick on a mirror, with no reflection at its front, absorbs 42.0. With only the radiative loss of a perfect absorber with that gap, a film's efficiency would be 29.5%.", "Spin–orbit coupling, which is left out, narrows the least direct gap by 0.30 eV, and may move the onsets by as much. A solar cell's efficiency could be far from this one."]}, "run_times": {"this_property": ["HSE06 single point with band energies (20 atoms, 24 k-points, bands at 3 k-points): 40 s on 32 vCPUs (AMD EPYC).", "r²SCAN+rVV10 single point with independent-particle optics, 2 runs (20 atoms, 60 k-points): 46 s (1 k-point for the optics, 93 empty bands) and 15 min (172 empty bands) on 16 vCPUs (AMD EPYC).", "Together these used 4.5 vCPU-hours."]}}